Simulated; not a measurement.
{"formula": "GaAlO3", "space_group": "Pna2_1", "property": "spin–orbit splittings at the band edges", "method": {"name": "r²SCAN with spin–orbit coupling", "program": "dft", "known_error": "In our tests on 11 semiconductors with no atom heavier than tellurium, r²SCAN's split-off energies were typically 5% under the measured ones (in Carrier and Wei, arXiv:cond-mat/0403409), while its gaps are usually too narrow, and its spin splittings have had only one test against measurement (Sakano et al., arXiv:1205.3005)."}, "notes": ["The bands, and so the gap, were made self-consistent with spin–orbit coupling, with no atom moved.", "Coordinates of k are in the reciprocal axes of the conventional cell.", "The remaining notes are on the crystal's structure and ground state.", "The gap in r²SCAN is typically 20 to 30% too narrow, by our tests."], "values": {"r²SCAN_gap_without_the_coupling_eV": 4.17, "r²SCAN_gap_with_the_coupling_eV": 4.17, "valence_top_at": "near k = (0.08, 0.17, 0)", "conduction_bottom_at": "Γ", "valence_spin_splitting_meV": 4, "valence_spin_splitting_coefficient_α_eV_Å": "under 0.05", "conduction_spin_splitting_meV": 0, "conduction_spin_splitting_coefficient_α_eV_Å": "under 0.05"}, "measured": ["Measured on AlGaO3 (alloy, R-3c): band gap 6.45 eV (film, XPS energy-loss onset)."], "structure": {"cell": {"a": 4.94, "b": 8.513, "c": 9.063}, "sites": [["Ga", "4a", 0.1811, 0.1495, 0], ["Ga", "4a", 0.1848, 0.8421, 0.1862], ["Al", "4a", 0.1787, 0.4659, 0.2016], ["Al", "4a", 0.1888, 0.1576, 0.4093], ["O", "4a", 0.0175, 0.6793, 0.0592], ["O", "4a", 0.0301, 0.3359, 0.0597], ["O", "4a", 0.0372, 0.0126, 0.5605], ["O", "4a", 0.1491, 0.8308, 0.8223], ["O", "4a", 0.1511, 0.5073, 0.7909], ["O", "4a", 0.1685, 0.155, 0.7954]], "relaxed_in": "r²SCAN", "starting_structure": "a calculated one from the Materials Project"}, "ground_state": {"method": "r²SCAN", "program": "dft", "energy_above_hull_meV_per_atom": 30, "magnetic_order": "none"}, "notes_on_the_results": {"notes": ["Without the coupling, neither edge is a threefold level that lies clear of the other bands, so no split-off energy is given.", "Spins at the valence edge: the band's two branches lie 3.7 meV apart. The edge lies 0.162 Å⁻¹ from Γ, where time reversal makes them meet, and 1.9 meV higher than the band there. Near Γ they have no splitting that is linear in k, or one with a coefficient under 0.05 eV Å.", "Spins at the conduction edge: the band's two branches lie within 1 meV of each other. Near Γ they have no splitting that is linear in k, or one with a coefficient under 0.05 eV Å."]}, "run_times": {"this_property": ["r²SCAN+SOC single point with band energies (40 atoms, 24 k-points, with a search for the band edges over many further k-points): 3.0 min on 16 vCPUs (AMD EPYC)."]}}